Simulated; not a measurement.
{"series": "The ions of MMe3F, in the gas", "what_changes": "the central atom, M", "about": "These values are gathered from the members' own records, and the series may have further members that aren't given here. A pair of members is compared in the methods that have both. The methods disagree on it if two put it in opposite orders, each by more than any stated margin, and it's otherwise too close to tell if one is within that margin. Signs are counted likewise. A percentage is null where the mean size is within the margin. Agreement between methods doesn't show that they're right.", "quantities": [{"quantity": "the vertical ionisation energy, in eV", "methods_and_checks": ["Single points in PySCF, in a triple-zeta basis with diffuse functions (quadruple zeta for CCSD(T)), on ωB97X-D3(BJ) structures, with a shared spin–orbit shift and, unless the value is vertical, zero-point energy. A member may never have been made. The check that follows covers only the members that are marked as within it. On 58 measured vertical ionisation energies of main-group molecules (all closed-shell, and mostly halides, hydrides and organics), ωB97M-V is off by a mean of 0.14 eV (1.3%), which passes the limit of 3% that was set beforehand, as do its trends."], "members": [{"member": "SiMe3F", "ωB97M-V": 10.84, "PBE0-D3(BJ)": 10.6, "r²SCAN-D4": 10.39, "B2GP-PLYP-D3(BJ)": 10.87, "CCSD(T)": 11.03}, {"member": "GeMe3F", "ωB97M-V": 10.61, "PBE0-D3(BJ)": 10.38, "r²SCAN-D4": 10.16, "B2GP-PLYP-D3(BJ)": 10.62, "CCSD(T)": 10.76}, {"member": "SnMe3F", "ωB97M-V": 10.19, "PBE0-D3(BJ)": 9.94, "r²SCAN-D4": 9.72, "B2GP-PLYP-D3(BJ)": 10.13, "CCSD(T)": 10.26}], "agreement": {"margin": 0.05, "all methods": {"on_each_member's_sign": {"agree": 3, "disagree": 0}, "on_each_pair's_order": {"agree": 3, "disagree": 0}}, "PBE0-D3(BJ) against ωB97M-V": {"on_each_member's_sign": {"agree": 3, "disagree": 0}, "on_each_pair's_order": {"agree": 3, "disagree": 0}, "mean_difference": -0.24, "mean_absolute_difference_as_percent_of_the_mean_size": 2.3, "mean_absolute_difference_in_changes_between_members_as_percent_of_their_mean_size": 3.1}, "r²SCAN-D4 against ωB97M-V": {"on_each_member's_sign": {"agree": 3, "disagree": 0}, "on_each_pair's_order": {"agree": 3, "disagree": 0}, "mean_difference": -0.457, "mean_absolute_difference_as_percent_of_the_mean_size": 4.3, "mean_absolute_difference_in_changes_between_members_as_percent_of_their_mean_size": 3.1}, "B2GP-PLYP-D3(BJ) against ωB97M-V": {"on_each_member's_sign": {"agree": 3, "disagree": 0}, "on_each_pair's_order": {"agree": 3, "disagree": 0}, "mean_difference": -0.00667, "mean_absolute_difference_as_percent_of_the_mean_size": 0.3, "mean_absolute_difference_in_changes_between_members_as_percent_of_their_mean_size": 13.8}, "CCSD(T) against ωB97M-V": {"on_each_member's_sign": {"agree": 3, "disagree": 0}, "on_each_pair's_order": {"agree": 3, "disagree": 0}, "mean_difference": 0.137, "mean_absolute_difference_as_percent_of_the_mean_size": 1.3, "mean_absolute_difference_in_changes_between_members_as_percent_of_their_mean_size": 18.5}}}, {"quantity": "the adiabatic ionisation energy, in eV", "methods_and_checks": ["Single points in PySCF, in a triple-zeta basis with diffuse functions (quadruple zeta for CCSD(T)), on ωB97X-D3(BJ) structures, with a shared spin–orbit shift and, unless the value is vertical, zero-point energy. A member may never have been made. Each ion has the lowest form that any start reached. Other isomers weren't searched for, and may lie lower. The check that follows covers only the members that are marked as within it. On 34 measured adiabatic ionisation energies of main-group molecules (mostly small hydrides, halides and alkyls, and none of Ga, In, Sn or Zn), ωB97M-V is off by a mean of 0.16 eV (1.6%), which passes the limit of 3% that was set beforehand, as do its trends."], "members": [{"member": "SiMe3F", "ωB97M-V": 9.83, "PBE0-D3(BJ)": 9.68, "r²SCAN-D4": 9.56, "B2GP-PLYP-D3(BJ)": 9.8, "CCSD(T)": 9.92}, {"member": "GeMe3F", "ωB97M-V": 9.62, "PBE0-D3(BJ)": 9.49, "r²SCAN-D4": 9.36, "B2GP-PLYP-D3(BJ)": 9.6, "CCSD(T)": 9.73}, {"member": "SnMe3F", "ωB97M-V": 9.23, "PBE0-D3(BJ)": 9.09, "r²SCAN-D4": 8.94, "B2GP-PLYP-D3(BJ)": 9.17, "CCSD(T)": 9.29}], "agreement": {"margin": 0.05, "all methods": {"on_each_member's_sign": {"agree": 3, "disagree": 0}, "on_each_pair's_order": {"agree": 3, "disagree": 0}}, "PBE0-D3(BJ) against ωB97M-V": {"on_each_member's_sign": {"agree": 3, "disagree": 0}, "on_each_pair's_order": {"agree": 3, "disagree": 0}, "mean_difference": -0.14, "mean_absolute_difference_as_percent_of_the_mean_size": 1.5, "mean_absolute_difference_in_changes_between_members_as_percent_of_their_mean_size": 3.3}, "r²SCAN-D4 against ωB97M-V": {"on_each_member's_sign": {"agree": 3, "disagree": 0}, "on_each_pair's_order": {"agree": 3, "disagree": 0}, "mean_difference": -0.273, "mean_absolute_difference_as_percent_of_the_mean_size": 2.9, "mean_absolute_difference_in_changes_between_members_as_percent_of_their_mean_size": 5.0}, "B2GP-PLYP-D3(BJ) against ωB97M-V": {"on_each_member's_sign": {"agree": 3, "disagree": 0}, "on_each_pair's_order": {"agree": 3, "disagree": 0}, "mean_difference": -0.0367, "mean_absolute_difference_as_percent_of_the_mean_size": 0.4, "mean_absolute_difference_in_changes_between_members_as_percent_of_their_mean_size": 6.7}, "CCSD(T) against ωB97M-V": {"on_each_member's_sign": {"agree": 3, "disagree": 0}, "on_each_pair's_order": {"agree": 3, "disagree": 0}, "mean_difference": 0.0867, "mean_absolute_difference_as_percent_of_the_mean_size": 0.9, "mean_absolute_difference_in_changes_between_members_as_percent_of_their_mean_size": 8.3}}}, {"quantity": "the peak of the total cross section for ionisation by electrons, in Å²", "methods_and_checks": ["The binary-encounter-Bethe (BEB) model, on PySCF's Hartree–Fock orbitals with its threshold moved to DFT's ionisation energy, or on G₀W₀'s levels from ωB97X-D3(BJ). Both have core potentials beyond Ne. On 13 measured peak cross sections of main-group molecules (etchants, CO2 and halides of Si, Ga, Ge and Sn), BEB on Hartree–Fock's levels is off by a mean of 1.54 Å² (20.6%), and it misses the limits that were set beforehand (20% in values, 50% in their differences, and 85% of those with the right sign). On those 13, BEB on G₀W₀'s levels is off by 22.7%, and misses the limits too. On 7 more (alcohols, oxides of nitrogen and C2H2), which are too few to judge, the two are off by 12.5% and 20.6%, or 16.1% and 19.5% with a rough value for SiMe4."], "members": [{"member": "SiMe3F", "BEB on Hartree–Fock's levels": 12.4, "BEB on G₀W₀'s levels": 13.3}, {"member": "GeMe3F", "BEB on Hartree–Fock's levels": 12.5, "BEB on G₀W₀'s levels": 13.7}, {"member": "SnMe3F", "BEB on Hartree–Fock's levels": 13.1, "BEB on G₀W₀'s levels": 14.4}], "agreement": {"BEB on G₀W₀'s levels against BEB on Hartree–Fock's levels": {"on_each_member's_sign": {"agree": 3, "disagree": 0}, "on_each_pair's_order": {"agree": 3, "disagree": 0}, "mean_difference": 1.13, "mean_absolute_difference_as_percent_of_the_mean_size": 8.9, "mean_absolute_difference_in_changes_between_members_as_percent_of_their_mean_size": 57.1}}}, {"quantity": "the mean static electronic polarisability, in Å³", "methods_and_checks": ["ωB97M-V without its VV10 term, in PySCF, with all electrons in x2c-TZVPPall and diffuse functions. The polarisability is the electronic part alone, from the dipole in small static fields. The check that follows covers only the members that are marked as within it. On 16 measured polarisabilities (of hydrides, halides, three metallocenes and OsO4), ωB97M-V is off by a mean of 0.31 Å³ (3.6%), which passes the limit of 6% that was set beforehand, as do its trends."], "members": [{"member": "SiMe3F", "ωB97M-V": 9.45}, {"member": "GeMe3F", "ωB97M-V": 10.2}, {"member": "SnMe3F", "ωB97M-V": 11.5}]}]}